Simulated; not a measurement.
{"formula": "Y3Ni2Ge3", "space_group": "Cmcm", "property": "electric field gradients and quadrupole couplings", "method": {"name": "r²SCAN", "program": "our DFT code", "known_error": "In our tests on 74 crystals, 83 quadrupole couplings of various elements lay typically 10% from the measured ones, and within 25% four times in five, though small ones can be far off."}, "notes": ["The gradients are for atoms at rest. Vzz is the tensor's principal value of largest size. A coupling is the size of eQVzz/h, for the isotope's tabulated quadrupole moment Q (Stone, IAEA, INDC(NDS)-0833, 2021). A site's number counts its element's sites in the structure's order.", "The gradient at Ni is less sure than the known error says. In our repeats of gradients over 0.3 × 10²¹ V/m² that passed our other checks, our DFT code's and VASP's sizes differed by over a quarter at 17 of 48 sites of Ni and 12 of 44 of Ir, against 4% of all others."], "caution": "Some of these results are doubtful; see the notes after them.", "structure": {"cell": {"a": 4.186, "b": 10.305, "c": 14.079}, "sites": [["Y", "4c", 0, 0.132, 0.25], ["Y", "8f", 0, 0.4101, 0.1082], ["Ni", "8f", 0, 0.2997, 0.5995], ["Ge", "4c", 0, 0.8328, 0.25], ["Ge", "8f", 0, 0.1238, 0.0385]], "relaxed_in": "r²SCAN", "starting_structure": "a calculated one from the Materials Cloud three-dimensional crystals database, as copied in the data set Massive Atomic Diversity"}, "values": {"sites": {"Y1": {"Vzz_1e21_V_per_m2": -3.84, "asymmetry": 0.39}, "Y2": {"Vzz_1e21_V_per_m2": 1.49, "asymmetry": 0.45}, "Ni": {"Vzz_1e21_V_per_m2": 3.1, "asymmetry": 0.67, "isotope": "61Ni", "quadrupole_coupling_size_MHz": 12.2, "highest_NQR_line_MHz": 6.52}, "Ge1": {"Vzz_1e21_V_per_m2": 3.66, "asymmetry": 0.58, "Vzz_axis": "along c", "isotope": "73Ge", "quadrupole_coupling_size_MHz": 17.3, "highest_NQR_line_MHz": 2.81}, "Ge2": {"Vzz_1e21_V_per_m2": 12.5, "asymmetry": 0.23, "Vzz_axis": "along b", "isotope": "73Ge", "quadrupole_coupling_size_MHz": 59.2, "highest_NQR_line_MHz": 9.82}}}, "ground_state": {"method": "r²SCAN", "program": "our DFT code", "energy_above_hull_meV_per_atom": 0, "magnetic_order": "none"}, "notes_on_the_results": {"notes": ["By Löwdin's projections, Ge1's p orbital along the axis of Vzz holds 1.09 electrons, and the two across it 1.16 each on average; Ge2's p orbital along the axis of Vzz holds 0.91 electrons, and the two across it 1.15 each on average. These counts move charge from anions to cations, so they compare only between sites with like neighbours, and to about 0.03 electron. In our tests such counts followed large changes of a gradient, but not always those of about 10%.", "At Y1, Y2 and Ni, a coarser mesh of k-points may change the gradient by up to a quarter, or by 0.04 × 10²¹ V/m² where it is small."]}, "run_times": {"this_property": ["Our DFT code, r²SCAN single point with electric field gradients, 2 runs (16 atoms): 16 s (288 k-points) and 30 s (768 k-points) on 16 vCPUs (AMD EPYC).", "Our DFT code, r²SCAN single point (16 atoms, 288 k-points): 48 s on 16 vCPUs (Intel Xeon).", "Together these used 25 vCPU-minutes."]}}